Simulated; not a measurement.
{"formula": "C12H16Cl4N2O6Pd", "space_group": "P-1", "property": "Bader charges", "method": {"name": "r²SCAN+rVV10, with Bader's analysis of the density", "program": "our DFT code", "known_error": "In our tests on over 100 crystals, our DFT code's and VASP's mean charges of an element differed by 0.01 e in the median, and by about 0.3 e at most, in perchlorates, where our DFT code's match a calculation with all the electrons."}, "notes": ["Sites are numbered by element in the order of the structure's list, and are given only where an element's atoms differ by 0.05 e or more.", "A Bader charge is not an oxidation state: in a salt it's usually smaller, and in an alloy it also counts how the atoms share the space.", "Our own script averages the atoms' charges, and gives any maximum of the density on a bond between two like atoms of a non-metal or metalloid to those atoms."], "caution": "The crystal's structure or ground state is in some doubt; see the notes after the results.", "values": {"mean_charges_e": {"N": -1.35, "H": 0.38, "Pd": 0.67, "C": 0.47, "O": -1.25, "Cl": -0.56}, "charges_of_unlike_sites_e": {"H1": 0.16, "H2": 0.15, "H3": 0.61, "H4": 0.65, "H5": 0.17, "H6": 0.67, "H7": 0.52, "H8": 0.16, "C1": 0.01, "C2": 1.73, "C3": 0.03, "C4": 0.03, "C5": 0.49, "C6": 0.51}, "mean_basin_volumes_Å3": {"N": 12.8, "H": 3.7, "Pd": 17.4, "C": 9.1, "O": 17.5, "Cl": 30.3}}, "structure": {"cell": {"a": 6.945, "b": 8.378, "c": 8.64, "alpha": 85.4, "beta": 71.99, "gamma": 67.14}, "sites": [["N", "2i", 0.4534, 0.1721, 0.7878], ["H", "2i", 0.0432, 0.5503, 0.7945], ["H", "2i", 0.1753, 0.0462, 0.6041], ["H", "2i", 0.3181, 0.7248, 0.712], ["H", "2i", 0.3456, 0.6875, 0.5298], ["H", "2i", 0.383, 0.4136, 0.8831], ["H", "2i", 0.3525, 0.4085, 0.3757], ["H", "2i", 0.4076, 0.8812, 0.1752], ["H", "2i", 0.4849, 0.0689, 0.3025], ["Pd", "1a", 0, 0, 0], ["C", "2i", 0.0888, 0.3068, 0.6903], ["C", "2i", 0.1138, 0.6227, 0.3616], ["C", "2i", 0.1439, 0.4133, 0.7698], ["C", "2i", 0.2191, 0.1308, 0.6627], ["C", "2i", 0.3292, 0.3414, 0.819], ["C", "2i", 0.4046, 0.0658, 0.713], ["O", "2i", 0.1781, 0.7186, 0.4124], ["O", "2i", 0.2089, 0.4535, 0.3466], ["O", "2i", 0.4235, 0.698, 0.6036], ["Cl", "2i", 0.1177, 0.1211, 0.1663], ["Cl", "2i", 0.2948, 0.7389, 0.9832]], "relaxed_in": "r²SCAN+rVV10", "starting_structure": "a measured one from the Crystallography Open Database"}, "ground_state": {"method": "r²SCAN+rVV10", "program": "our DFT code", "energy_above_hull_meV_per_atom": 150, "magnetic_order": "none"}, "notes_on_the_results": {"notes": ["The remaining notes are on the crystal's structure and ground state.", "Its volume ends 5% smaller than in the measured structure from which it began. The calculation leaves out thermal and zero-point expansion.", "In our tests on crystals of molecules, so narrow a gap in r²SCAN+rVV10 was typically 25 to 40% narrower than HSE06's."]}, "run_times": {"this_property": ["Our DFT code, r²SCAN+rVV10 single point with Bader charges (41 atoms, 96 k-points): 30 s on 16 vCPUs (AMD EPYC)."]}}